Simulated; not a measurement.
{"formula": "Ca4Ge5Si2", "space_group": "P2/m", "property": "electric field gradients and quadrupole couplings", "method": {"name": "r²SCAN", "program": "dft", "known_error": "In our tests on 74 crystals, 83 quadrupole couplings of various elements lay typically 10% from the measured ones, and within 25% four times in five, though small ones can be far off."}, "notes": ["The gradients are for atoms at rest. Vzz is the tensor's principal value of largest size. A coupling is the size of eQVzz/h, for the isotope's tabulated quadrupole moment Q (Stone, IAEA, INDC(NDS)-0833, 2021). A site's number counts its element's sites in the structure's order."], "caution": "Some of these results are doubtful; see the notes after them.", "structure": {"cell": {"a": 6.992, "b": 4.42, "c": 7.94, "beta": 90.58}, "sites": [["Ca", "2m", 0.2418, 0, 0.3749], ["Ca", "2m", 0.2703, 0, 0.8699], ["Ge", "1b", 0, 0.5, 0], ["Ge", "2n", 0.0731, 0.5, 0.651], ["Ge", "2n", 0.3812, 0.5, 0.1212], ["Si", "2n", 0.4171, 0.5, 0.6258]], "relaxed_in": "r²SCAN", "starting_structure": "a calculated one from the Alexandria database"}, "values": {"sites": {"Ca1": {"Vzz_1e21_V_per_m2": -0.63, "asymmetry": 0.34, "Vzz_axis": "at 54° to its shortest bond (to Ge)", "isotope": "43Ca", "quadrupole_coupling_size_MHz": 0.621, "highest_NQR_line_MHz": 0.132}, "Ca2": {"Vzz_1e21_V_per_m2": -0.3, "asymmetry": 0.74, "Vzz_axis": "along c", "isotope": "43Ca", "quadrupole_coupling_size_MHz": 0.297, "highest_NQR_line_MHz": 0.06}, "Ge1": {"Vzz_1e21_V_per_m2": 18.3, "asymmetry": 1.0, "isotope": "73Ge", "quadrupole_coupling_size_MHz": 87.0, "highest_NQR_line_MHz": 13.3}, "Ge2": {"Vzz_1e21_V_per_m2": -9.13, "asymmetry": 0.23, "isotope": "73Ge", "quadrupole_coupling_size_MHz": 43.3, "highest_NQR_line_MHz": 7.18}, "Ge3": {"Vzz_1e21_V_per_m2": -9.23, "asymmetry": 0.21, "isotope": "73Ge", "quadrupole_coupling_size_MHz": 43.7, "highest_NQR_line_MHz": 7.26}, "Si": {"Vzz_1e21_V_per_m2": -1.31, "asymmetry": 0.85}}}, "ground_state": {"method": "r²SCAN", "program": "dft", "energy_above_hull_meV_per_atom": 67, "magnetic_order": "none"}, "notes_on_the_results": {"notes": ["At Ge1, Ge2, Ge3 and Si, a coarser mesh of k-points may change the gradient by up to a quarter, or by 0.04 × 10²¹ V/m² where it is small.", "Where the asymmetry is near 1, Vzz's sign and axis say little."]}, "run_times": {"this_property": ["r²SCAN single point with electric field gradients, 2 runs (11 atoms): 11 s (360 k-points) and 27 s (756 k-points) on 16 vCPUs (AMD EPYC)."]}}